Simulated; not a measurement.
{"formula": "RbLiAc2O4", "space_group": "Cmcm", "property": "refractive index and optical absorption", "method": {"name": "r²SCAN by independent particles, moved to HSE06's gap, without excitons, local fields, phonons or spin–orbit coupling", "program": "dft", "known_error": "In our tests on 54 crystals with direct gaps over 1.2 eV, it missed the refractive index measured below the gap by 3% on average, while Abbe numbers were about a quarter too high, and absorption near the edge was often only half the measured."}, "notes": ["The remaining notes are on the crystal's structure and ground state.", "The gap in r²SCAN is typically 20 to 30% too narrow, by our tests.", "With spin–orbit coupling a gap in r²SCAN is usually too narrow, so it needn't be nearer the real one than the gap without."], "caution": "Some of these results are doubtful; see the notes after them.", "structure": {"cell": {"a": 3.835, "b": 12.821, "c": 12.322}, "sites": [["Rb", "4c", 0, 0.0993, 0.25], ["Li", "4c", 0, 0.8134, 0.25], ["Ac", "8f", 0, 0.3684, 0.0572], ["O", "4a", 0, 0, 0], ["O", "4c", 0, 0.3978, 0.25], ["O", "8f", 0, 0.2482, 0.6056]], "relaxed_in": "r²SCAN", "starting_structure": "a calculated one from the Alexandria database"}, "values": {"refractive_index_at_long_wavelengths": 1.85, "electronic_permittivity": 3.43, "refractive_index_at_589_nm": 1.88, "refractive_index_at_589_nm_by_polarisation": {"along a": 1.89, "along b": 1.88, "along c": 1.88}, "birefringence_at_long_wavelengths": 0.014, "birefringence_at_589_nm": 0.016, "abbe_number": 37, "onset_of_direct_absorption_at_1_per_μm_eV": 4.92, "onset_above_band_gap_eV": 0.59, "onset_of_direct_absorption_at_10_per_μm_eV": 5.71, "direct_absorption_at_589_nm_per_μm": 0, "efficiency_of_an_ideal_solar_cell_0.5_μm_thick_by_direct_absorption_percent": 0.0}, "ground_state": {"method": "r²SCAN", "program": "dft", "energy_above_hull_meV_per_atom": 30, "magnetic_order": "none"}, "notes_on_the_results": {"notes": ["Every transition is moved up by 0.83 eV, which makes the least direct gap 4.48 eV, as in HSE06. The band gap in HSE06 is 4.33 eV, and without phonons nothing is absorbed between the two.", "The transition across r²SCAN's least direct gap, at Γ, is weak: its Kane energy 2|p|²/m is 0.25 eV, as a mean over polarisations (0.00 along a, 0.00 along b and 0.74 along c). The first transition at that point whose mean Kane energy is 1 eV or more lies 0.52 eV higher.", "Direct absorption that is under 1 per μm, but can still matter in a thick piece, begins at the least direct gap of 4.48 eV.", "Some polarisation reaches 1 per μm at 4.66 eV, and at 4.93 eV all of them do, a spread of 0.27 eV. By axis, it is first reached at 4.93 eV along a, 4.93 eV along b and 4.66 eV along c. In between, the strongest absorption falls back to 1.2 per μm, at 4.92 eV.", "Up to 11 eV, the mean ε₂, smoothed by 0.1 eV, has peaks of 3.9 at 8.2 eV, 3.8 at 9.1 eV and 4.0 at 9.9 eV.", "Spin–orbit coupling, which is left out, narrows the least direct gap by 0.10 eV, and may move the onsets by as much.", "The onsets share the error of HSE06's gap. In our tests on crystals other than halides to which it gave 4 to 6 eV, HSE06 missed 14 measured band gaps by 0.4 eV on average, nearly always too narrow, and 28 edges of absorption by as much, either way."]}, "run_times": {"this_property": ["HSE06 single point with band energies (16 atoms, 24 k-points, bands at 4 k-points): 31 s on 32 vCPUs (Intel Xeon).", "r²SCAN single point with independent-particle optics, 2 runs (16 atoms, 80 k-points): 48 s (1 k-point for the optics, 80 empty bands) and 12 min (108 empty bands, k·p interpolation between the k-points) on 4 vCPUs (Intel Xeon).", "Together these used 68 vCPU-minutes."]}}